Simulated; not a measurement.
{"formula": "YbFe2O4", "space_group": "C2/m", "property": "a calculation that gave no result", "of": {"calculation": "a calculation of field gradients", "settings": {"element": "O", "spin_orbit": false}}, "method": {"name": "a calculation of field gradients, for the crystal as relaxed in r²SCAN+U (U = 2.5 eV on Fe)", "program": "dft"}, "notes": ["The remaining notes are on the crystal's structure and ground state.", "A real form can lie above another if it is made at high pressure or temperature. DFT can also misrank two forms, as r²SCAN puts rutile above anatase, and hcp Co above bcc.", "r²SCAN binds trivalent Yb too weakly, by about 0.6 eV for each Yb atom beyond its usual error, and divalent YbCl₂ by 0.4, in our tests against measurement. It also puts Yb's filled 4f levels too high, which narrows the gap of a compound of divalent Yb or closes it.", "r²SCAN+U can choose the wrong magnetic order, or give one to a crystal that really has none.", "With a U, an order of the d orbitals can distort a crystal far more than it really does."], "caution": "The crystal's structure or ground state is in some doubt; see the notes after the results.", "structure": {"cell": {"a": 5.996, "b": 3.456, "c": 8.594, "beta": 103.11}, "sites": [["Yb", "2a", 0, 0, 0], ["Fe", "4i", 0.2155, 0, 0.6432], ["O", "4i", 0.1293, 0, 0.3876], ["O", "4i", 0.2924, 0, 0.8727]], "relaxed_in": "r²SCAN+U (U = 2.5 eV on Fe)", "starting_structure": "a measured one from the Crystallography Open Database"}, "ground_state": {"method": "r²SCAN+U", "program": "dft", "energy_above_hull_meV_per_atom": 29, "magnetic_order": "ferrimagnetic", "kind_of_order_is_decided_in_this_method": false}, "notes_on_the_results": {"notes": ["The electrons settled in another state when they were calculated again.", "The remaining notes are on the crystal's structure and ground state.", "The crystal's structure is within 0.1 Å of space group R-3m.", "The crystal's relaxation began in space group R-3m with 7 atoms in the primitive cell, and didn't keep that symmetry.", "One compound that might be among its lowest competing phases, Yb₄Fe₉O₁₇ (structure by analogy, space group C2, with 30 atoms in its primitive cell), went uncalculated, so the energy above the hull may be too low.", "Another structure of this formula, one from the Materials Project in space group P2/m, lies 10 meV per atom below the crystal.", "The lowest calculated mixture of competing phases rests on the fitted energy of Fe, with which that metal's compounds are usually off by 0.1 eV for each of its atoms, and seldom by over 0.3. Alloys and other metal-rich compounds of Fe are left out in r²SCAN+U, and one of them might lower the mixture.", "The magnetic order is undecided, since the lowest states are too close to rank with confidence.", "The crystal comes out as a metal with its U, which suits insulators: a U favours moments, and an order of charges or orbitals that would open a gap can be missed."]}, "run_times": {"this_calculation": ["r²SCAN+U single point with electric field gradients, with its SCF unconverged (14 atoms, 1,152 k-points, spin-polarised): 8.3 min on 16 vCPUs (AMD EPYC).", "r²SCAN+U single point with electric field gradients, 3 runs (14 atoms, spin-polarised): from 9.9 min (540 k-points) to 24 min (1,152 k-points) on 32 vCPUs, summing to 47 min.", "r²SCAN+U single point with electric field gradients (14 atoms, 540 k-points, spin-polarised): 5.0 min on 16 vCPUs (AMD EPYC).", "Together these used 29 vCPU-hours."]}}